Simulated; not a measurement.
{"material": "amorphous B₄₀Mo₃₄W₁₆Si₁₀", "nominal_atomic_percent": {"B": 40.0, "Mo": 34.0, "Si": 10.0, "W": 16.0}, "how_its_cells_were_made": "The learned potential PET-MAD-S 1.6 cooled 6 melts of about 100 atoms (starting temperature 4100 to 4500 K) at 110 to 120 K/ps, with its pressure corrected to DFT's, to 45% of their starting temperature, and then to 300 K in a few ps. VASP, in r²SCAN at one k-point, without spin, then relaxed each glass's atoms and volume at 0 K. So fast a quench leaves more disorder than a real glass has, and the composition may really crystallise or unmix.", "cell": "Number 4 of 6. One cell's values scatter about the glass's.", "atoms_in_the_cell": {"B": 40, "Mo": 34, "Si": 10, "W": 16}, "structure": {"method": "A learned potential's quench, relaxed in r²SCAN by VASP.", "cubic_cell_side_angstrom": 10.544, "positions_angstrom": {"B": [[1.97, 7.1, 4.85], [2.27, 7.36, 1.73], [8.77, 2.88, 5.94], [1.45, 8.91, 1.81], [10.51, 9.75, 0.89], [2.83, 0.21, 10.09], [2.37, 9.88, 2.9], [8.14, 5.13, 8.12], [1.82, 8.29, 6.2], [5.78, 9.78, 0.94], [9.96, 0.81, 1.17], [6.05, 3.71, 1.3], [7.12, 1.13, 9.44], [9.89, 2.63, 9.03], [9.27, 4.3, 5.08], [1.75, 5.41, 8.11], [2.29, 6.41, 3.22], [0.46, 5.71, 9.22], [4.1, 8.16, 8.85], [2.6, 3.62, 4.45], [2.69, 2.32, 3.21], [2.91, 4.77, 0.41], [7.09, 8.87, 9.01], [3.08, 10.12, 4.48], [7.67, 4.48, 1.35], [1.94, 0.79, 3.72], [7.19, 2.1, 6.2], [5.52, 9.11, 2.53], [5.76, 2.04, 1.55], [0.96, 2.35, 8.13], [9.27, 8.63, 1.59], [1.57, 1.69, 6.67], [1.51, 9.49, 0.11], [4.91, 7.48, 5.46], [7.14, 8.69, 1.68], [6.23, 5.48, 1.56], [6.67, 7.25, 5.42], [6.26, 0.81, 0.4], [8.81, 1.17, 9.07], [4.75, 6.53, 8.85]], "Mo": [[7.12, 0.32, 2.48], [8.21, 6.63, 1.34], [8.52, 0.62, 4.92], [5.91, 7.67, 10.52], [3.75, 5.53, 4.68], [7.53, 0.0, 7.56], [0.77, 5.27, 4.83], [3.89, 4.46, 8.77], [1.49, 3.74, 9.68], [3.72, 9.47, 6.56], [5.18, 10.18, 9.31], [6.51, 4.99, 9.89], [0.51, 2.44, 4.7], [1.84, 0.98, 1.41], [9.21, 4.63, 10.06], [4.75, 3.36, 3.36], [6.07, 5.47, 7.31], [8.17, 9.92, 10.43], [3.35, 1.58, 5.34], [3.63, 2.81, 0.92], [8.57, 6.34, 6.27], [7.99, 2.36, 0.64], [2.3, 3.81, 6.68], [7.72, 2.93, 8.17], [4.04, 5.97, 1.73], [9.62, 4.26, 2.49], [5.95, 9.49, 4.9], [4.34, 0.56, 2.82], [1.88, 4.3, 2.45], [6.11, 7.02, 3.22], [3.22, 6.74, 6.98], [9.95, 1.3, 7.02], [7.6, 3.1, 4.0], [0.38, 0.61, 9.65]], "Si": [[10.02, 9.48, 7.89], [5.91, 1.43, 4.6], [8.73, 6.01, 3.86], [8.12, 8.77, 6.12], [9.35, 1.79, 2.84], [6.3, 5.06, 4.82], [0.55, 5.67, 0.74], [0.01, 2.75, 0.8], [5.28, 0.86, 7.06], [8.14, 7.0, 9.09]], "W": [[3.15, 1.63, 8.36], [3.54, 9.03, 0.92], [5.94, 8.06, 7.45], [0.45, 7.11, 7.58], [3.72, 8.17, 3.65], [8.25, 8.54, 3.63], [10.38, 8.03, 5.13], [5.17, 3.31, 6.35], [0.23, 7.14, 2.66], [2.59, 6.69, 9.86], [5.45, 2.54, 9.69], [2.11, 9.16, 8.56], [10.46, 10.11, 3.1], [10.32, 7.87, 10.1], [1.06, 10.33, 5.64], [10.13, 4.21, 7.32]]}}, "density": {"method": "The volume that VASP's r²SCAN gave after the learned potential's quench.", "known_error": "Against 31 measured amorphous metals it was 3% high on average, and its root-mean-square error in a change was 9%.", "g_per_cm3": 9.8}, "resistivity": {"method": "Calculated by the Kubo–Greenwood formula, in r²SCAN without spin, by our plane-wave PAW DFT code, at 500 eV on a shifted 3×3×3 mesh. The formula's delta function is broadened to a half-width of 0.1 eV at 1/e of its height. The conductivity is averaged over the axes. The structure is VASP's relaxed one, with no thermal motion, so the temperature enters only by the Fermi function. Spin–orbit coupling, localisation beyond the cell, and a real sample's impurities, voids and surfaces are left out.", "known_error": "It narrowly missed our bar on 93 measured amorphous metals with under 40% of Mn, Fe and Co. It was about 10% low on average, and the root-mean-square error of the logarithm was 26% (32% among films), against 53% for one constant. By a split made afterwards, the 71 that are based on transition metals give 21% against 28%, with 83% of clearly different pairs in the right order, where our bar is 85%. All ten that measure over 300 µΩ cm came out at 0.4 to 0.7 of that. Only one of the 93 held nitrogen, and none was a boride or phosphide of an early transition metal.", "cautions": ["Some of these results are doubtful; see the notes after them."], "at_300_k_microohm_cm": 167.0, "at_other_broadenings_microohm_cm": {"0.05 eV": 208.0, "0.2 eV": 158.0, "0.4 eV": 154.0}, "notes_on_the_results": {"cautions": ["In this cell, the program found no broadening at which the conductivity is level at 300 K.", "Halving or doubling the broadening changes it by over a fifth, so it isn't converged.", "Among the checked alloys that were calculated at 100 to 200 µΩ cm, one constant did as well as this method (22%), so a small difference from another such alloy may not be real."]}}, "density_of_states": {"method": "Our sums over the same levels, in r²SCAN without spin, by our plane-wave PAW DFT code, each broadened by exp(−x²/s²) with s = 0.15 eV, and counting both spins.", "known_error": "It wasn't checked against measurements. A measured Sommerfeld coefficient is larger than the bare one, by the electrons' coupling to vibrations and spins.", "at_the_fermi_level_per_ev_and_atom": 0.42}, "run_times": ["r²SCAN ground state and Kubo–Greenwood sums in our DFT code (100 atoms): 110 s on 16 vCPUs (AMD EPYC)."]}